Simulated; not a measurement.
{"formula": "BaInNbO5", "space_group": "C2/c", "property": "surface energy and band edges", "of": {"face": "(1 1 0)", "termination": "O, with Ba at 0.09 Å beneath it as cut"}, "method": {"name": "r²SCAN on a slab, with HSE06 for the band edges that are marked so", "program": "dft", "known_error": "In our tests on ten faces, ionisation energies were on average 0.4 eV off in HSE06 and 0.8 in r²SCAN, and up to 1.1 and 1.7 too low (MgO), and seven faces' affinities 0.3 and 0.4 eV off on average, and up to 0.9 and 1.2; the surface energy is untested."}, "notes": ["The cut breaks 8.8 Ba–O (2.70 to 2.77 Å) and 4.4 In–O (2.05 Å) bonds per nm², besides 4.4 Ba–O (3.65 Å) contacts, for the two new faces together.", "The slab is bare and stoichiometric. A learned potential (PET-OMat) chose its cut and starting positions, from which r²SCAN relaxed it, with its middle held. A reconstruction may have been missed.", "The remaining notes are on the crystal's structure and ground state.", "In a wide-gap oxide of Ti, V, Nb, Ta, Mo or W, the gap in r²SCAN is typically 0 to 15% below the measured edge of absorption, by our tests."], "caution": "Some of these results are doubtful; see the notes after them.", "structure": {"cell": {"a": 7.225, "b": 9.796, "c": 7.72, "beta": 113.23}, "sites": [["Ba", "4e", 0, 0.3269, 0.25], ["In", "4e", 0, 0.6913, 0.25], ["Nb", "4a", 0, 0, 0], ["O", "4e", 0, 0.0469, 0.25], ["O", "8f", 0.0943, 0.1912, 0.5829], ["O", "8f", 0.2146, 0.4414, 0.9186]], "relaxed_in": "r²SCAN", "starting_structure": "a guess, made by putting other elements into a known structure and scaling its cell", "slab": {"atoms": 48, "thickness_A": 16.5, "surface_cell": {"a": 6.09, "b": 7.72, "gamma": 103.5}}}, "values": {"surface_energy_J_per_m2": 0.76, "ionisation_energy_eV": 5.53, "electron_affinity_eV": 2.47, "ionisation_energy_hse06_eV": 6.25, "electron_affinity_hse06_eV": 2.18, "gap_at_face_eV": 3.06, "tensile_surface_stress_averaged_over_directions_N_per_m": 0.0, "outer_atoms_move_out_from_slab_middle_A": {"O": -0.09}}, "ground_state": {"method": "r²SCAN", "program": "dft", "energy_above_hull_meV_per_atom": 108, "magnetic_order": "none"}, "notes_on_the_results": {"notes": ["Relaxing forms new In–O bonds of 2.12 Å in place of severed ones.", "It moves In atoms by up to 1.0 Å, so the values are of a face that has rearranged, and may no longer end as it was cut.", "The surface energy isn't converged with thickness: a thinner slab gives 0.89 J/m².", "The surface stress isn't converged with thickness: a thinner slab gives -0.7 N/m."]}, "run_times": {"this_property": ["The learned potential PET-OMat, first guess at the structure, which DFT may not use (16 atoms): 17 s on 4 vCPUs (AMD EPYC).", "The learned potential PET-OMat, screening and relaxations of candidate slabs, 3 runs (at most 128 atoms): from 90 s (1 face) to 14 min (14 faces) on 16 vCPUs (AMD EPYC), summing to 17 min.", "r²SCAN relaxation in a fixed cell, 5 runs (cell with vacuum): from 19 s (32 atoms, 9 k-points, 8 steps) to 2.0 min (96 atoms, 6 k-points, 8 steps) on 16 vCPUs, summing to 4.0 min.", "r²SCAN single point, 7 runs: from 8 s (32 atoms, 36 k-points) to 33 s (64 atoms, 4 k-points, cell with vacuum) on 16 vCPUs, summing to 2.4 min.", "r²SCAN single point, 3 runs: from 14 s (16 atoms, 60 k-points) to 40 s (32 atoms, 4 k-points, cell with vacuum) on 4 vCPUs (Intel Xeon), summing to 70 s.", "r²SCAN single point with band energies, 2 runs (cell with vacuum): 21 s (48 atoms, 12 k-points, bands at 20 k-points) and 2.1 min (96 atoms, 9 k-points, bands at 14 k-points) on 16 vCPUs.", "r²SCAN single point with band energies, 2 runs (16 atoms, bands at 1 k-point): 7 s (3×3×3 k-mesh) and 7 s (30 k-points) on 4 vCPUs (Intel Xeon).", "HSE06 single point with band energies (16 atoms, 3×3×3 k-mesh, bands at 2 k-points): 20 s on 16 vCPUs (AMD EPYC).", "HSE06 single point, 2 runs (4 k-points, cell with vacuum): 53 s (32 atoms) and 60 s (64 atoms) on 16 vCPUs.", "Together these used 7.6 vCPU-hours.", "These runs were for 3 cuts of its faces together."]}}